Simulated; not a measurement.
{"formula": "MgSb2Se4", "space_group": "Cmc2_1", "property": "refractive index and optical absorption", "method": {"name": "r²SCAN+rVV10 by independent particles, moved to HSE06's gap, without excitons, local fields, phonons or spin–orbit coupling", "program": "dft", "known_error": "In our tests on 54 crystals with direct gaps over 1.2 eV, it missed the refractive index measured below the gap by 3% on average, while Abbe numbers were about a quarter too high, and absorption near the edge was often only half the measured."}, "notes": ["Local fields would lower the index and the absorption most for light polarised perpendicular to its chains. If p, d or f levels of Sb form a band edge, spin–orbit coupling mixes them, which can brighten a weak or forbidden transition, though not one that parity forbids, and can shrink the spread between polarisations.", "The onsets share the error of HSE06's gap. In our tests on 150 semiconductors to which it gave 1 to 4 eV, HSE06 missed the measured gap by 0.3 eV on average, and was up to about 1 eV too narrow in ionic ones.", "Coordinates of k are in the reciprocal axes of the conventional cell.", "The remaining notes are on the crystal's structure and ground state.", "The gap in r²SCAN+rVV10 is typically 20 to 30% too narrow, by our tests."], "caution": "Some of these results are doubtful; see the notes after them.", "values": {"refractive_index_at_long_wavelengths": 3.22, "electronic_permittivity": 10.3, "refractive_index_at_589_nm": 4.03, "refractive_index_at_589_nm_by_polarisation": {"along a": 4.44, "along b": 3.91, "along c": 3.71}, "birefringence_at_long_wavelengths": 0.331, "birefringence_at_589_nm": 0.728, "abbe_number": null, "onset_of_direct_absorption_at_1_per_μm_eV": 1.77, "onset_above_band_gap_eV": 0.13, "onset_of_direct_absorption_at_10_per_μm_eV": 2.24, "direct_absorption_at_589_nm_per_μm": 5.1, "efficiency_of_an_ideal_solar_cell_0.5_μm_thick_by_direct_absorption_percent": 24.5}, "structure": {"cell": {"a": 3.965, "b": 13.313, "c": 14.28}, "sites": [["Mg", "4a", 0, 0.1221, 0], ["Sb", "4a", 0, 0.1754, 0.377], ["Sb", "4a", 0, 0.4173, 0.1305], ["Se", "4a", 0, 0.0476, 0.1749], ["Se", "4a", 0, 0.1968, 0.8242], ["Se", "4a", 0, 0.2452, 0.5477], ["Se", "4a", 0, 0.4857, 0.9593]], "relaxed_in": "r²SCAN+rVV10", "starting_structure": "a calculated one, made by putting other elements into a structure from the Materials Project or the Crystallography Open Database and relaxing it with the learned potential PET-OMat"}, "ground_state": {"method": "r²SCAN+rVV10", "program": "dft", "energy_above_hull_meV_per_atom": 0, "magnetic_order": "none"}, "notes_on_the_results": {"notes": ["Every transition is moved up by 0.30 eV, which makes the least direct gap 1.75 eV, as in HSE06. The band gap in HSE06 is 1.64 eV, and without phonons nothing is absorbed between the two.", "The transition across r²SCAN+rVV10's least direct gap, at a point near k = (0, 0.52, 0.18), is weak: its Kane energy 2|p|²/m is 0.59 eV, as a mean over polarisations (0.00 along a, 1.3 along b and 0.47 along c). The first transition at that point whose mean Kane energy is 1 eV or more lies 0.93 eV higher.", "Some polarisation reaches 1 per μm at 1.75 eV, and at 2.06 eV all of them do, a spread of 0.31 eV. By axis, it is first reached at 2.06 eV along a, 1.75 eV along b and 1.76 eV along c.", "Up to 9 eV, the mean ε₂, smoothed by 0.1 eV, has peaks of 18 at 3.6 eV and 5.5 at 8.2 eV.", "Light of 589 nm lies above the direct gap, so the index there is the real part of a complex one, which we haven't tested and which can change fast with the wavelength. The mean index rises by 0.2243 from 656 to 486 nm, for an Abbe number of 13.5, which doesn't count, since the crystal absorbs at or near those wavelengths.", "Sunlight (AM1.5G) offers 24.4 mA/cm² above the band gap of 1.64 eV, of which a film 500 nm thick on a mirror, with no reflection at its front, absorbs 20.0 by direct transitions. With only the radiative loss of a perfect absorber with that gap, a film's efficiency would be 24.5%.", "Spin–orbit coupling, which is left out, narrows the least direct gap by 0.08 eV, and may move the onsets by as much."]}, "run_times": {"this_property": ["HSE06 single point with band energies (14 atoms, 40 k-points, bands at 7 k-points): 70 s on 16 vCPUs (AMD EPYC).", "r²SCAN+rVV10 single point with independent-particle optics (14 atoms, 48 k-points, 24-point k-mesh for the optics, 172 bands, k·p interpolation between the k-points): 1.8 min on 4 vCPUs (AMD EPYC).", "r²SCAN+rVV10 single point with independent-particle optics (14 atoms, 48 k-points, 1 k-point for the optics, 22 empty bands): 59 s on 4 vCPUs (AMD EPYC).", "Together these used 30 vCPU-minutes."]}}